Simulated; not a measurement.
{"formula": "Na2TlIrF8", "space_group": "Cmmm", "property": "relaxed structure and formation energy", "method": {"name": "r²SCAN", "program": "dft", "known_error": "On oxides and halides in our tests, it missed measured formation enthalpies by 0.07 eV per atom and volumes by 1% on average. Its competing phases and elements may have used any of our builds. Put on one zero, their energies agreed within 0.13 meV per atom in nine of ten, but about one magnetic run in fifty ended in another state."}, "notes": ["The values with spin–orbit coupling rest on a further run, with no atom moved. All the others leave it out.", "The hull is built from a list of measured and predicted phases of these elements, in the same method. Most of those were relaxed by a learned potential and then loosely by DFT, which in a few left the potential's cell as it was.", "In our tests the cohesive energies of 22 transition metals missed by 0.4 eV per atom on average, and a compound carries its elements' errors in proportion.", "Without spin–orbit coupling, which lowers free atoms of Tl, Pb, Bi and Po, the cohesive energy is too high.", "A label such as F1 counts that element's sites, in the structure's order.", "The formation energy is relative to bcc Na, hcp Tl, fcc Ir and F₂ molecules.", "Our list of phases has no other structure of this formula, so none was compared.", "With spin–orbit coupling a gap in r²SCAN is usually too narrow, so it needn't be nearer the real one than the gap without."], "caution": "Some of these results are doubtful; see the notes after them.", "values": {"formation_energy_eV_per_atom": -2.211, "energy_above_hull_meV_per_atom": 62, "cohesive_energy_eV_per_atom": 3.74, "band_gap_eV": 0.53, "gap_is_direct": true, "least_direct_gap_eV": 0.53, "density_g_per_cm3": 5.73, "volume_Å3_per_atom": 14.35, "magnetic_order": "none", "formation_energy_with_spin_orbit_eV_per_atom": -2.211, "band_gap_with_spin_orbit_eV": 0.36, "least_direct_gap_with_spin_orbit_eV": 0.36, "dimensions_of_bonding": 3, "is_polar": false, "nearest_neighbours_Å": {"Ir–F": 1.99, "Tl–F": 2.1, "Na–F": 2.22}, "neighbours": {"Na": "6 F (2 at 2.22, 2 at 2.28 and 2 at 2.30 Å) [NaF₆ octahedron, angles 75 to 100°]", "Tl": "6 F (2 at 2.10 and 4 at 2.29 Å) [TlF₆ octahedron, angles 68 to 112°]", "Ir": "6 F (2 at 1.99 and 4 at 2.00 Å) [IrF₆ octahedron, angles 80 to 100°]", "F1": "1 Tl at 2.10 Å and 2 Na at 2.28 Å", "F2": "1 Ir at 1.99 Å and 2 Na at 2.22 Å", "F3": "1 Ir at 2.00 Å, 1 Tl at 2.29 Å and 1 Na at 2.30 Å"}, "shortest_distances_of_other_pairs_Å": {"Na–Na": 3.25, "Tl–Ir": 3.43, "Na–Ir": 3.86, "Na–Tl": 3.94}, "lowest_mixture_of_other_formulas": [{"formula": "Na2IrF6", "space_group": "P4_2/mnm", "share_of_atoms": 0.562, "formation_energy_eV_per_atom": -2.352, "structure_is_from": "OQMD"}, {"formula": "NaTlF4", "space_group": "P4/mmm", "share_of_atoms": 0.25, "formation_energy_eV_per_atom": -2.377, "structure_is_by_analogy": true}, {"formula": "Tl2IrF6", "space_group": "P-3m1", "share_of_atoms": 0.188, "formation_energy_eV_per_atom": -1.897, "structure_is_from": "OQMD"}], "energy_above_that_mixture_meV_per_atom": 62}, "structure": {"cell": {"a": 6.995, "b": 7.165, "c": 6.87}, "sites": [["Na", "4k", 0, 0, 0.2631], ["Tl", "2b", 0.5, 0, 0], ["Ir", "2c", 0.5, 0, 0.5], ["F", "4g", 0.1991, 0, 0], ["F", "4h", 0.2152, 0, 0.5], ["F", "8n", 0, 0.3211, 0.2764]], "relaxed_in": "r²SCAN", "before_relaxation": {"source": "a calculated one from the Alexandria database", "space_group": "P2/m", "cell": {"a": 4.969, "b": 7.06, "c": 5.243, "beta": 91.96}, "sites": [["Na", "2i", 0, 0.2623, 0], ["Tl", "1g", 0.5, 0, 0.5], ["Ir", "1h", 0.5, 0.5, 0.5], ["F", "2m", 0.1949, 0, 0.1955], ["F", "2n", 0.2233, 0.5, 0.2122], ["F", "4o", 0.3133, 0.2849, 0.6685]]}}, "notes_on_the_results": {"notes": ["DFT reaches this structure both by itself and after a learned potential has taken the relaxation's first steps. No distortion of lower symmetry was looked for, except any that an order of spins or orbitals brings, so the crystal may be unstable against one.", "With a gap as narrow as this crystal's, r²SCAN can put the wrong valley lowest, as it does in Ge.", "The crystal's relaxation began in space group P2/m with 12 atoms in the primitive cell, and ended within 0.03 Å of the higher symmetry of space group Cmmm.", "Through its 6 F, Na shares edges with 2 Na, and corners with 4 Tl and 4 Ir. Through its 6 F, Tl shares edges with 2 Ir, and corners with 8 Na. Through its 6 F, Ir shares edges with 2 Tl, and corners with 8 Na.", "No moments survive from a start with parallel spins.", "The band gap is direct, at the zone-boundary point k = (0, 0, 0.5). The valence bands are as high at Γ, to within 0.01 eV. Here k is in the reciprocal axes of the conventional cell.", "Spin–orbit coupling changes the gap by at most a third, and on average narrows the direct gaps by under a third of the least one, so the bands are taken not to be inverted by it.", "In our tests on compounds of Rh, Ir, Pd, Pt or Au with oxygen or a halogen, so narrow a gap in r²SCAN was typically 45 to 65% narrower than HSE06's, which may itself be too wide."]}, "run_times": {"relaxation_and_ground_state": ["The learned potential PET-MAD, first guess at the structure, which DFT may not use (12 atoms): 12 s on 4 vCPUs (AMD EPYC).", "r²SCAN single point, 5 runs (12 atoms): from 4 s (72 k-points) to 11 s (256 k-points) on 4 vCPUs (AMD EPYC), summing to 39 s.", "r²SCAN relaxation, 3 runs (12 atoms): from 8 s (90 k-points, 6 steps) to 14 s (108 k-points, 9 steps) on 16 vCPUs (Intel Xeon), summing to 31 s.", "r²SCAN single point with band energies (12 atoms, 144 k-points, bands at 223 k-points): 11 s on 16 vCPUs (Intel Xeon).", "r²SCAN single point with band energies (12 atoms, 144 k-points, bands at 20 k-points): 7 s on 4 vCPUs (AMD EPYC).", "r²SCAN+SOC single point with band energies, 2 runs (12 atoms, 72 k-points): 4 s (with a search for the band edges over many further k-points) and 7 s (bands at 14 k-points) on 16 vCPUs.", "Together these used 18 vCPU-minutes."]}}